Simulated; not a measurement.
{"formula": "Tl4Er3ScS8", "space_group": "R-3m", "property": "relaxed structure and formation energy", "method": {"name": "r²SCAN+rVV10", "program": "our DFT code"}, "notes": ["A learned potential took the relaxation's first steps, and DFT finished it. No distortion of lower symmetry was looked for, except any that an order of spins or orbitals brings, so the crystal may be unstable against one.", "The values with spin–orbit coupling rest on a further run, with no atom moved. All the others leave it out. In our tests on six compounds, our DFT code and VASP differed by 0.01 eV per atom on average in the coupling's effect on the formation energy.", "The hull is built from a list of measured and predicted phases of these elements, in the same method. Most of those were relaxed by a learned potential and then loosely by DFT, which in a few left the potential's cell as it was.", "A label such as Tl1 counts that element's sites, in the structure's order.", "Our list of phases has no other structure of this formula, so none was compared.", "Er is calculated as trivalent, with its 4f electrons held in the core, so their moment and levels are left out. Its PAW file is pslibrary's, regenerated with an added f projector that was set by agreement with VASP.", "Holding 4f in the core leaves false steps in formation energy from one lanthanide to the next. The energy above the hull mostly cancels these steps. A frozen 4f shell overstates the lanthanides' contraction. In our r²SCAN tests against measured cells, insulators' volumes were typically 2% too large with Pr or Nd and 1 to 2% too small with Dy to Tm, against 0.5% too large with Y, La or Lu.", "The gap in r²SCAN+rVV10 is typically 20 to 30% too narrow, by our tests.", "With spin–orbit coupling a gap in r²SCAN+rVV10 is usually too narrow, so it needn't be nearer the real one than the gap without.", "Its values with spin–orbit coupling are our DFT code's without it, plus the changes that VASP finds in r²SCAN, since our DFT code can't add it with our PAW files that hold 4f electrons in the core."], "caution": "Some of these results are doubtful; see the notes after them.", "values": {"formation_energy_eV_per_atom": -1.701, "energy_above_hull_meV_per_atom": 6, "band_gap_eV": 1.36, "density_g_per_cm3": 6.84, "volume_Å3_per_atom": 24.58, "magnetic_order_without_4f_moments": "none", "formation_energy_with_spin_orbit_eV_per_atom": -1.666, "band_gap_with_spin_orbit_eV": 1.23, "dimensions_of_bonding": 3, "is_polar": false, "nearest_neighbours_Å": {"Sc–S": 2.63, "Er–S": 2.7, "Tl–S": 3.18}, "neighbours": {"Tl1": "6 S at 3.25 Å [TlS₆ octahedron, angles 76 to 104°]", "Tl2": "6 S at 3.18 Å", "Er": "6 S (2 at 2.70 and 4 at 2.71 Å) [ErS₆ octahedron, angles 84 to 96°]", "Sc": "6 S at 2.63 Å [ScS₆ octahedron]", "S1": "3 Er at 2.70 Å and 3 Tl at 3.18 Å", "S2": "1 Sc at 2.63 Å, 2 Er at 2.71 Å and 3 Tl (2 at 3.18 and 1 at 3.25 Å)"}, "shortest_distances_of_other_pairs_Å": {"Tl–Tl": 3.9, "Er–Er": 3.9, "Er–Sc": 3.9}, "lowest_mixture_of_other_formulas": [{"formula": "TlErS2", "space_group": "R-3m", "share_of_atoms": 0.75, "formation_energy_eV_per_atom": -1.74, "structure_is_from": "the Materials Project"}, {"formula": "TlScS2", "space_group": "P6_3/mmc", "share_of_atoms": 0.25, "formation_energy_eV_per_atom": -1.608, "structure_is_from": "the Materials Project"}], "energy_above_that_mixture_meV_per_atom": 6}, "structure": {"cell": {"a": 7.804, "c": 22.37}, "sites": [["Tl", "3a", 0, 0, 0], ["Tl", "9e", 0.5, 0, 0], ["Er", "9d", 0.5, 0, 0.5], ["Sc", "3b", 0, 0, 0.5], ["S", "6c", 0, 0, 0.2331], ["S", "18h", 0.1621, 0.8379, 0.565]], "relaxed_in": "r²SCAN+rVV10", "before_relaxation": {"source": "a calculated one from the Alexandria database", "space_group": "R-3m", "cell": {"a": 7.899, "c": 22.545}, "sites": [["Tl", "3a", 0, 0, 0], ["Tl", "9e", 0.5, 0, 0], ["Er", "9d", 0.5, 0, 0.5], ["Sc", "3b", 0, 0, 0.5], ["S", "6c", 0, 0, 0.2325], ["S", "18h", 0.1619, 0.8381, 0.5644]]}}, "notes_on_the_results": {"notes": ["Through its 6 S, Tl1 shares edges with 6 Tl and 6 Er, and corners with 6 Sc. Through its 6 S, Tl2 shares edges with 6 Tl, 4 Er and 2 Sc, and corners with 6 Er. Through its 6 S, Er shares edges with 6 Tl, 4 Er and 2 Sc, and corners with 6 Tl. Through its 6 S, Sc shares edges with 6 Tl and 6 Er, and corners with 6 Tl.", "The formation energy is relative to hcp Tl, hcp Er (taken without spin, though weak 5d moments would lower that metal by about 20 meV per atom in r²SCAN with 4f frozen), hcp Sc (ferromagnetic in r²SCAN+rVV10, unlike the real metal; the moments lower that metal by about 40 meV per Sc atom) and orthorhombic S₈.", "No moments survive from a start with parallel spins.", "Whether the band gap is direct is left open, since the calculated cell is nearly 4 copies of a smaller one, whose bands it folds together.", "In VASP's r²SCAN, the gap with spin–orbit coupling is 1.28 eV, against 1.41 eV without it. Its band edges weren't searched for again with spin–orbit coupling, so its gap with that may be too wide."], "on_the_method": {"known_error": "On compounds with a large volume per atom in our tests, it missed measured formation enthalpies by 0.06 eV per atom and volumes by 1.7% on average. Its competing phases and elements may have used any of our builds. Put on one zero, their energies agreed within 0.13 meV per atom in nine of ten, but about one magnetic run in fifty ended in another state."}}, "run_times": {"relaxation_and_ground_state": ["The learned potential PET-OMat, first guess at the structure, which DFT may not use (16 atoms): 11 s on 4 vCPUs (AMD EPYC).", "Our DFT code, r²SCAN+rVV10 single point (16 atoms, 25 k-points, spin-polarised): 8 s on 4 vCPUs (AMD EPYC).", "Our DFT code, r²SCAN+rVV10 relaxation (16 atoms, 25 k-points, 5 steps): 13 s on 4 vCPUs (AMD EPYC).", "Our DFT code, r²SCAN+rVV10 relaxation (16 atoms, 100 k-points, 2 steps): 9 s on 16 vCPUs (Intel Xeon).", "Our DFT code, r²SCAN+rVV10 single point with band energies (16 atoms, 25 k-points, bands at 38 k-points): 4 s on 16 vCPUs (AMD EPYC).", "Our DFT code, r²SCAN+rVV10 single point with band energies (16 atoms, 25 k-points, bands at 7 k-points): 6 s on 4 vCPUs (AMD EPYC)."]}}